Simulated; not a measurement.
{"formula": "NbCoZn2", "space_group": "F-43m", "property": "Bader charges", "method": {"name": "r²SCAN, with Bader's analysis of the density", "program": "our DFT code", "known_error": "In our tests on over 100 crystals, our DFT code's and VASP's mean charges of an element differed by 0.01 e in the median, and by about 0.3 e at most, in perchlorates, where our DFT code's match a calculation with all the electrons."}, "notes": ["Sites are numbered by element in the order of the structure's list, and are given only where an element's atoms differ by 0.05 e or more.", "A Bader charge is not an oxidation state: in a salt it's usually smaller, and in an alloy it also counts how the atoms share the space.", "Our own script averages the atoms' charges, and gives any maximum of the density on a bond between two like atoms of a non-metal or metalloid to those atoms.", "Electrons between the atoms, as in an electride, count as an atom's unless the density has a maximum there.", "The remaining notes are on the crystal's structure and ground state.", "r²SCAN puts the magnetic metals Cr, Fe and Co too low in energy beside many of their compounds, so one that has been made can seem unstable, most of all where that element is among its competing phases."], "caution": "The crystal's structure or ground state is in some doubt; see the notes after the results.", "values": {"mean_charges_e": {"Nb": 0.91, "Co": -0.67, "Zn": -0.12}, "charges_of_unlike_sites_e": {"Zn1": -0.02, "Zn2": -0.22}, "mean_basin_volumes_Å3": {"Nb": 14.4, "Co": 14.3, "Zn": 12.9}}, "structure": {"cell": {"a": 6.021}, "sites": [["Nb", "4a", 0, 0, 0], ["Co", "4c", 0.25, 0.25, 0.25], ["Zn", "4b", 0.5, 0.5, 0.5], ["Zn", "4d", 0.75, 0.75, 0.75]], "relaxed_in": "r²SCAN", "starting_structure": "a calculated one from the Open Quantum Materials Database"}, "ground_state": {"method": "r²SCAN", "program": "our DFT code", "energy_above_hull_meV_per_atom": 130, "magnetic_order": "antiferromagnetic"}, "notes_on_the_results": {"notes": ["The remaining notes are on the crystal's structure and ground state.", "Only some starts reach its moments, and DFT often gives such a metal moments that the real one lacks, so this one's may not be real.", "In its magnetic order, a distortion strains the crystal by up to 0.3%, which is averaged out in the structure that is given."]}, "run_times": {"this_property": ["Our DFT code, r²SCAN single point with Bader charges (8 atoms, 864 k-points, spin-polarised): 98 s on 4 vCPUs (AMD EPYC)."]}}